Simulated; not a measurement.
{"formula": "Sr6CoRu2O12", "space_group": "C2/m", "property": "band gap", "method": {"name": "HSE06, without phonons or spin–orbit coupling", "program": "dft", "known_error": "In our tests on 44 magnetic insulators of 3d metals, HSE06 missed the measured gap, mostly an edge of absorption, by 0.7 eV on average, and was usually too wide."}, "notes": ["An atomic sphere holds only a third to three quarters of a 4d or 5d ion's spin.", "The remaining notes are on the crystal's structure and ground state.", "r²SCAN+U can choose the wrong magnetic order, or give one to a crystal that really has none."], "caution": "Some of these results are doubtful; see the notes after them.", "values": {"band_gap_eV": 1.74, "gap_type": null, "least_direct_gap_eV": null, "sizes_of_the_largest_moments_within_atomic_spheres_μB": {"Co": 2.62, "Ru": 1.55, "O": 0.18}}, "structure": {"cell": {"a": 16.597, "b": 5.543, "c": 6.872, "beta": 113.74}, "sites": [["Sr", "4i", 0.1128, 0, 0.7102], ["Sr", "4i", 0.208, 0, 0.2898], ["Sr", "4i", 0.4515, 0, 0.7124], ["Co", "2a", 0, 0, 0], ["Ru", "4i", 0.3337, 0, 0.0008], ["O", "4e", 0.25, 0.25, 0], ["O", "4i", 0.0559, 0, 0.3296], ["O", "4i", 0.2806, 0, 0.6825], ["O", "4i", 0.3858, 0, 0.3172], ["O", "8j", 0.0865, 0.2584, -0.0001]], "relaxed_in": "r²SCAN+U (U = 2.3 eV on Co)", "starting_structure": "a guess, made by putting other elements into another crystal's structure, and relaxing or resizing it with learned potentials"}, "ground_state": {"method": "r²SCAN+U", "program": "dft", "energy_above_hull_meV_per_atom": 0, "band_gap_eV": 1.11, "magnetic_order": "antiferromagnetic"}, "notes_on_the_results": {"notes": ["Whether the gap is direct is left open, since the calculated cell, of 42 atoms, is nearly 6 copies of a smaller one, whose bands it folds together.", "HSE06 can hold up moments and open a false gap in a compound of a 4d or 5d metal that is really a metal, as many ruthenates and molybdates are.", "The remaining notes are on the crystal's structure and ground state.", "The ground state leaves out spin–orbit coupling, which is strong on Ru, and can change or remove the moments, and with them the order and any gap."]}, "run_times": {"this_property": ["HSE06 single point with band energies (42 atoms, 24 k-points, bands at 5 k-points, spin-polarised): 96 s on 32 vCPUs (AMD EPYC)."]}}